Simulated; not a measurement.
{"formula": "AgCuVO4", "space_group": "Pnma", "property": "magnetic ground state among collinear orders", "method": {"name": "r²SCAN", "program": "dft", "known_error": "On insulators without a U in our tests, it told rightly whether a magnet has a net moment or is an antiferromagnet in 124 of 135, missed measured ordered moments by 0.4 μB on average, and gave an order to 9 of 22 that really have none. Its competing phases and elements may have used one too. Put on one zero, their energies agreed within 0.13 meV per atom in nine of ten, but about one magnetic run in fifty ended in another state."}, "notes": ["The moments are spins alone, and a site's is that within a sphere whose radius is about 0.4 of its atom's shortest bond.", "A label such as O3 counts that element's sites, in the structure's order.", "r²SCAN binds monovalent Cu in oxides too weakly against divalent Cu and the metal, by about 0.1 eV for each Cu atom in our test against measurement. So it makes Cu₂O unstable against CuO and Cu, though the real one is stable."], "caution": "Some of these results are doubtful; see the notes after them.", "structure": {"cell": {"a": 9.169, "b": 6.763, "c": 5.381}, "sites": [["Ag", "4c", 0.1385, 0.25, 0.4799], ["Cu", "4a", 0, 0, 0], ["V", "4c", 0.31, 0.25, 0.9369], ["O", "4c", 0.1132, 0.25, 0.9222], ["O", "4c", 0.3716, 0.25, 0.2305], ["O", "8d", 0.1247, 0.5483, 0.2792]], "relaxed_in": "r²SCAN", "starting_structure": "a calculated one from the Materials Project"}, "values": {"magnetic_order": "antiferromagnetic", "kind_of_order_is_decided_in_this_method": true, "net_moment_μB_per_formula_unit": 0.0, "site_moments_μB": {"Cu": [0.64, -0.64], "O3": [0.04, -0.04]}, "list_of_orders": [{"order": "the ground state's order (spins opposed in all of the Cu–Cu pairs at 3.36 Å, half at 5.33 Å and all at 5.39 Å)", "energy_meV_per_magnetic_atom": -24}, {"order": "spins opposed in all of the Cu–Cu pairs at 3.36 Å, none at 5.33 Å and none at 5.39 Å", "energy_meV_per_magnetic_atom": -24}, {"order": "spins opposed in all of the Cu–Cu pairs at 3.36 Å, half at 5.33 Å and none at 5.39 Å", "energy_meV_per_magnetic_atom": -24}, {"order": "spins opposed in all of the Cu–Cu pairs at 3.36 Å, all at 5.33 Å and none at 5.39 Å", "energy_meV_per_magnetic_atom": -23}, {"order": "parallel spins", "energy_meV_per_magnetic_atom": 0}]}, "measured": ["The measured magnetic order of its Cu atoms is antiferromagnetic, by heat capacity and spin resonance, on a polycrystal, at low temperature (Möller et al., arXiv:0906.3447, 2009).", "A real order can be non-collinear, or repeat over a longer distance than any of the few arrangements that are calculated."], "ground_state": {"method": "r²SCAN", "program": "dft", "energy_above_hull_meV_per_atom": 11}, "notes_on_the_results": {"notes": ["By their coarse meshes of k-points, the list's energies can be several meV off.", "Spins are opposed in all of the Cu–Cu pairs at 3.38 Å.", "This is the lowest state found from 16 collinear starts. The list's distances and energies, per Cu, are from rougher runs with fewer k-points, on the structure relaxed from parallel spins. With the two compared states relaxed and with the full k-points, this state lies 27 meV per Cu below parallel spins. The list leaves out further states, from −12.4 up.", "Without a U, the gap in r²SCAN of a compound with moments on an open d shell can be several times too narrow."]}}